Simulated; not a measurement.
{"formula": "Y2MoTe3O12", "space_group": "Pnma", "property": "Bader charges", "method": {"name": "r²SCAN+rVV10, with Bader's analysis of the density", "program": "our DFT code", "known_error": "In our tests on over 100 crystals, our DFT code's and VASP's mean charges of an element differed by 0.01 e in the median, and by about 0.3 e at most, in perchlorates, where our DFT code's match a calculation with all the electrons."}, "notes": ["Sites are numbered by element in the order of the structure's list, and are given only where an element's atoms differ by 0.05 e or more.", "A Bader charge is not an oxidation state: in a salt it's usually smaller, and in an alloy it also counts how the atoms share the space.", "Our own script averages the atoms' charges, and gives any maximum of the density on a bond between two like atoms of a non-metal or metalloid to those atoms.", "The values leave out spin–orbit coupling.", "The remaining notes are on the crystal's structure and ground state.", "In a wide-gap oxide of Ti, V, Nb, Ta, Mo or W, the gap in r²SCAN+rVV10 is typically 0 to 15% below the measured edge of absorption, by our tests."], "values": {"mean_charges_e": {"Y": 2.32, "Mo": 2.73, "Te": 2.42, "O": -1.22}, "charges_of_unlike_sites_e": {"O1": -1.33, "O2": -1.14, "O3": -0.96, "O4": -1.24, "O5": -1.31, "O6": -1.3, "O7": -1.26, "O8": -1.11}, "mean_basin_volumes_Å3": {"Y": 11.9, "Mo": 10.3, "Te": 16.5, "O": 13.9}}, "structure": {"cell": {"a": 17.364, "b": 11.098, "c": 5.189}, "sites": [["Y", "8d", 0.0609, 0.0777, 0.2467], ["Mo", "4c", 0.1772, 0.25, 0.7349], ["Te", "4c", 0.4515, 0.25, 0.7807], ["Te", "8d", 0.1709, 0.5863, 0.7279], ["O", "4c", 0.0377, 0.25, 0.4885], ["O", "4c", 0.1197, 0.25, 0.0234], ["O", "4c", 0.2703, 0.25, 0.849], ["O", "4c", 0.3587, 0.25, 0.354], ["O", "8d", 0.0104, 0.6151, 0.0982], ["O", "8d", 0.071, 0.5633, 0.5832], ["O", "8d", 0.1596, 0.5111, 0.0418], ["O", "8d", 0.1716, 0.1181, 0.5354]], "relaxed_in": "r²SCAN+rVV10", "starting_structure": "a measured one from the Crystallography Open Database"}, "ground_state": {"method": "r²SCAN+rVV10", "program": "our DFT code", "energy_above_hull_meV_per_atom": 0, "magnetic_order": "none"}, "run_times": {"this_property": ["Our DFT code, r²SCAN+rVV10 single point with Bader charges (72 atoms, 48 k-points): 60 s on 16 vCPUs (AMD EPYC)."]}}